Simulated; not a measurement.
{"formula": "Ag2CuSbS4", "space_group": "I-42m", "property": "surface energy and work function", "of": {"face": "(1 1 0)", "termination": "half a plane of Ag2S2, with CuSbS2 at 1.96 Å beneath it as cut"}, "method": {"name": "r²SCAN on a slab", "program": "dft", "known_error": "In our r²SCAN tests, work functions were 0.2 eV too low on average and up to 0.7 (37 faces of 16 crystals), and five elements' mean surface energies within 21% of measurement; compounds' are untested."}, "notes": ["The surface stress is rough: in our test on one face of a metal, it went from 0.8 to 1.9 N/m with the mesh and the thickness.", "The cut leaves half of one plane on each side, and a face that ends in a whole plane can have very different values.", "The cut breaks 8.6 Ag–S (2.54 Å) and 4.3 Cu–S (2.31 Å) bonds per nm², for the two new faces together.", "The slab is bare and stoichiometric. A learned potential (PET-OMat) chose its cut and starting positions, from which r²SCAN relaxed it. A reconstruction may have been missed, and no other thickness was tried.", "The values leave out spin–orbit coupling.", "The remaining notes are on the crystal's structure and ground state.", "r²SCAN puts Cu's and Ag's filled d levels too high, so such a compound's gap is typically 0.6 to 1.1 eV too narrow, and can close."], "caution": "Some of these results are doubtful; see the notes after them.", "values": {"surface_energy_J_per_m2": 0.33, "work_function_eV": null, "tensile_surface_stress_averaged_over_directions_N_per_m": 0.3, "outer_atoms_move_out_from_slab_middle_A": {"Ag": -0.69, "S": 0.07}}, "structure": {"cell": {"a": 5.452, "c": 12.05}, "sites": [["Ag", "4d", 0, 0.5, 0.25], ["Cu", "2a", 0, 0, 0], ["Sb", "2b", 0, 0, 0.5], ["S", "8i", 0.2422, 0.2422, 0.1125]], "relaxed_in": "r²SCAN", "starting_structure": "a calculated one from the Alexandria database", "slab": {"atoms": 24, "thickness_A": 11.6, "surface_cell": {"a": 7.15, "b": 7.15, "gamma": 114.8}}}, "ground_state": {"method": "r²SCAN", "program": "dft", "energy_above_hull_meV_per_atom": 33, "magnetic_order": "none"}, "notes_on_the_results": {"notes": ["The crystal has next to no gap, but the slab has one of 0.53 eV, and its Fermi level is taken at the middle of that. So its levels are unreliable, and aren't given as values.", "The atoms of so soft a crystal can stay where the learned potential left them, with forces under the limit, so the outer atoms' moves are unsure.", "Another cut of this face gives 0.33 J/m², as the mean of its two sides."]}, "run_times": {"this_property": ["The learned potential PET-OMat, first guess at the structure, which DFT may not use (8 atoms): 18 s on 4 vCPUs (AMD EPYC).", "The learned potential PET-OMat, screening and relaxations of candidate slabs, 3 runs (at most 112 atoms): from 52 s (1 face) to 6.3 min (13 faces) on 16 vCPUs (AMD EPYC), summing to 8.3 min.", "r²SCAN relaxation in a fixed cell, 4 runs (cell with vacuum): from 28 s (24 atoms, 49 k-points, 4 steps) to 1.9 min (48 atoms, 21 k-points, 6 steps) on 16 vCPUs (AMD EPYC), summing to 4.8 min.", "r²SCAN single point, 5 runs: from 49 s (24 atoms, 64 k-points, cell with vacuum) to 2.0 min (16 atoms, 700 k-points) on 16 vCPUs (AMD EPYC), summing to 7.6 min.", "r²SCAN single point, 2 runs (8 atoms): 1.8 min (1,100 k-points) and 1.9 min (1,088 k-points) on 4 vCPUs (AMD EPYC).", "r²SCAN single point with band energies, 3 runs (cell with vacuum): from 66 s (24 atoms, 100 k-points, bands at 28 k-points) to 2.5 min (48 atoms, 50 k-points, bands at 18 k-points) on 16 vCPUs (AMD EPYC), summing to 5.5 min.", "Together these used 7.2 vCPU-hours.", "These runs were for 4 cuts of its faces together."]}}